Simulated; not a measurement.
{"formula": "Cu2MgSiSe4", "space_group": "Pmn2_1", "property": "barrier to an ion's migration", "of": {"ion": "Cu", "charge": 1, "mechanism": "interstitial", "path": "the easiest"}, "method": {"name": "r²SCAN in a supercell, on paths from nudged elastic bands in the learned potential PET-MAD", "program": "The DFT code, with UPET 0.3.1 and ASE 3.30 for the paths", "known_error": "For insulators' own interstitials we have compared only four barriers with measurements, and plain r²SCAN was 0.2 to 0.4 eV too low for F in three fluorites, and 0.06 for Ag in AgBr."}, "notes": ["The barrier is the least energy, above the lowest form of one isolated interstitial, at which the hops that were found join into an endless path. The energy to make the interstitial, its binding to other defects, and zero-point motion are left out.", "The supercell has 64 atoms and repeats every 12.3 Å, with the crystal's lattice held. The interstitial is made by adding Cu⁺, against a uniform background charge, so no polaron goes with it.", "The potential's own figures, the hops' lengths, the neighbours at the saddle and the size corrections come from structures that the learned potential PET-MAD relaxed and DFT didn't. The potential was trained on r²SCAN, and has no notion of charge.", "Each energy has its own size correction, for the strain between the defect and its periodic copies, which the potential finds in a cell of 256 atoms.", "The search follows a limited number of forms and hops, and can miss a lower path.", "Fixed settings of the search for hops, unless a run says otherwise: BFGS relaxes the defect's forms to 0.015 eV/Å or for 150 steps, whichever comes first. Each hop is first relaxed halfway along, in up to 5 of the roomiest ways past the atoms in between. Only hops that may bear on a barrier, and a few more, get a band, by one of those ways. Another way gets one only if its middle lies below that band's top, so a lower way can be missed. A band starts with 5 to 9 images between its ends, and has springs of 1 eV/Å² and the improved tangent. FIRE moves it to 0.3 eV/Å or for 25 steps, and then, with its top image climbing and looser limits for the others, to 0.04 eV/Å or for 80 steps. A band that passes a resting place is split there. A top image that hasn't settled is then moved on its own, by BFGS. A hop is given up if its ends relax to other places, if over 0.12 eV/Å is left on its top image, or if an atom jumps over 2.2 Å between images. In a larger cell BFGS relaxes each form and saddle to 0.01 eV/Å or for 110 steps, with a saddle kept from moving along its band. Any band still running 120 minutes into the search is stopped, and so is any relaxation at 180 minutes.", "Fixed settings of DFT's correction of a hop: it takes up to 10 quasi-Newton steps, which start from the potential's force constants and move no atom over 0.2 Å. They end once the next is predicted to change the energy by under 0.02 eV, or 0.06 after the last that is allowed, and that change is added. A saddle whose first forces reach 0.15 eV/Å (rms) is also tested by a step off it, if any step is left.", "The remaining notes are on the crystal's structure and ground state.", "r²SCAN puts Cu's and Ag's filled d levels too high, so such a compound's gap is typically 0.6 to 1.1 eV too narrow, and can close."], "caution": "Some of these results are doubtful; see the notes after them.", "values": {"barrier_eV": 0.22, "path_crosses_the_crystal": "along c", "hops_calculated_in_DFT": [{"between": "form B and form B", "atoms_move_by_Å": [2.53, 1.92], "saddle_above_the_lowest_form_eV": 0.22}], "energy_above_the_lowest_form_eV": {"form A": 0.0, "form B": 0.05}, "neighbours_of_the_ion_that_moves_farthest": {"at_the_limiting_saddle": "2 Se at 2.25 to 2.30 Å and 1 Mg at 3.09 Å", "nearest_other_atom_there": "Cu at 2.45 Å", "nearest_Se_there_had_they_not_moved": "1.94 to 2.08 Å", "nearest_Se_when_it_is_on_its_lattice_site": "4 at 2.40 to 2.44 Å"}, "size_correction_in_the_barrier_eV": -0.02, "by_the_learned_potential_alone": {"barrier_eV": 0.26, "energies_along_the_limiting_hop_without_size_correction_eV": [0.06, 0.14, 0.19, 0.27, 0.26, 0.2, 0.07], "limiting_hop_bows_by_Å": 0.5}}, "structure": {"cell": {"a": 7.955, "b": 6.782, "c": 6.514}, "sites": [["Cu", "4b", 0.2474, 0.177, 0], ["Mg", "2a", 0, 0.3461, 0.4889], ["Si", "2a", 0, 0.6764, 0.9913], ["Se", "2a", 0, 0.3533, 0.8868], ["Se", "2a", 0, 0.6967, 0.344], ["Se", "4b", 0.2315, 0.8409, 0.8678]], "relaxed_in": "r²SCAN", "starting_structure": "a measured one from the Crystallography Open Database"}, "ground_state": {"method": "r²SCAN", "program": "dft", "energy_above_hull_meV_per_atom": 14, "magnetic_order": "none"}, "notes_on_the_results": {"notes": ["As the potential relaxes it, without DFT, the interstitial can rest in several forms. Form A is at (0.25, 0.50, 0.31), with 3 Se at 2.40 to 2.43 Å and 2 Mg at 2.71 to 3.15 Å. Form B, which is 0.06 eV higher, is at (0.22, 0.13, 0.71), with 4 Se at 2.38 to 2.69 Å, 1 Mg at 2.82 Å and 2 Cu at 2.37 to 2.54 Å. Form C, which is 0.28 eV higher, is at (0.00, 0.03, 0.95), with 3 Se at 2.39 Å and 1 Si at 2.63 Å. Form D, which is 0.29 eV higher, is at (0.50, 0.07, 0.13), with 3 Se at 2.50 to 2.53 Å, 1 Si at 3.00 Å and 2 Cu at 2.40 Å.", "For the interstitial and the saddle, DFT's energy is that of a structure which the potential relaxed and DFT didn't, since DFT's forces on it were already small.", "On the potential's interstitial and saddle, r²SCAN found forces of 0.05 eV/Å (rms), for which the change from relaxing, under 0.02 eV, was only estimated.", "Of 40 candidate hops, the potential has a finished band for 32. With no correction for the cell's size, it has the limiting hop's top at 0.27 eV. The lowest hops that this calculation left to the potential are one from form A to form B, of 2.59 Å, with its top at 0.19 eV; one from form B to form D, in which 2 atoms move together, by 2.30 and 1.92 Å, at 0.35 eV; one from form A to form B, in which 2 atoms move together, by 2.54 and 2.53 Å, at 0.36 eV. Those with no finished band include one from form A to form D, of 3.71 Å, whose roughly relaxed middle lies at 0.59 eV.", "By the potential alone, on structures that it relaxed and with its size corrections, joining hops into one network in the ac plane takes 0.09 eV more than its own easiest path.", "Joining hops into one network in all three directions takes 0.32 eV, by a calculation that rests partly on structures which only the potential relaxed.", "In the supercell the potential has 0.27 eV for the saddle that limits its own easiest path, and on the same structures, with no atom moved, a second potential, PET-OMat, has 0.29 eV."]}, "run_times": {"this_property": ["The learned potential PET-MAD, relaxations and nudged elastic bands for an interstitial's hops, then single points of the smaller cell in PET-OMat (65 atoms, at least 32 paths, minima and saddles relaxed again with 257 atoms): 31 min on 16 vCPUs (AMD EPYC).", "The learned potential PET-MAD, finite-difference Hessian to precondition DFT's steps, 3 runs (65 atoms): 43 to 45 s each on 4 vCPUs (AMD EPYC), summing to 2.2 min.", "r²SCAN single point, 4 runs (65 atoms, 1 k-point, charged cell): 34 to 45 s each on 4 vCPUs (AMD EPYC), summing to 2.5 min.", "Together these used 8.7 vCPU-hours."]}}